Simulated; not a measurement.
{"property": "how strain changes a point defect's energies", "host": "B20 CoSi", "formula": "CoSi", "defect": "In on a site of Co", "symbol": "In_Co", "method": "Plane-wave PAW DFT, in a supercell of 128 sites with 4×4×4 k-points, Methfessel–Paxton smearing of 0.2 eV and the defect's own symmetry, at 0 K and without vibrations, dispersion or spin–orbit coupling. It started on that site and was rattled and relaxed, and no other site was searched. PBEsol relaxed the atoms to 0.005 eV/Å without strain, and to 0.01 at each strain of the series. r²SCAN and RPBE each moved the atoms again, without strain. Each method has its own lattice and elastic constants, and its cutoff's middle is 390 eV in PBEsol, 570 eV in r²SCAN and 390 eV in RPBE. Each relaxed cell was searched for lower electronic states of that symmetry. A strained one starts from the unstrained structure and magnetic order, so another form may come lower under strain. Dipoles come from the stress less the perfect supercell's, averaged over the defect's own symmetry.", "known_error": "On about 4×4×4 k-points the main method (PBEsol, or RPBE in Fe, Co and Ni) missed 63 measured volumes of solutes and vacancies in elemental metals by just over 25% of their mean size on average, with every clear sign right, which narrowly fails a mark that was set beforehand. It was worst in iron and for both vacancies that were checked, whose contractions came out about twice the measured ones. No compound was checked. The series' departures from straight lines depend on the k-mesh, and are unsure.", "definitions": "Strain and stress are positive in tension. The conventional cell's a lies along x and its b in the plane of x and y, and tensors are listed as xx, yy, zz, yz, xz and xy. The elastic dipole is minus the formation energy's slope in the strain, with the atoms' chemical potentials fixed. The relaxation volume is that energy's slope in the pressure, where 1 Å³ is 6.24 meV/GPa. It's the crystal's change of volume at a fixed number of sites. An atom's listed neighbours are only its nearest, and may leave out bonds that are over about a tenth longer. Under biaxial strain the crystal is a film on the named plane with a free face, and under uniaxial stress a bar along the named direction with free sides, both by linear elasticity.", "notes": [], "host_crystal": {"space_group": "P2_13", "a_b_c_Å": {"PBEsol": [4.385, 4.385, 4.385], "r²SCAN": [4.382, 4.382, 4.382], "RPBE": [4.458, 4.458, 4.458]}, "volume_per_atom_Å3": {"PBEsol": 10.54, "r²SCAN": 10.52, "RPBE": 11.08}, "bulk_modulus_GPa": {"PBEsol": 241, "r²SCAN": 246, "RPBE": 208}, "elastic_constants_in_PBEsol_GPa": {"C11": 406, "C12": 159, "C44": 131}}, "structure_in_PBEsol": {"point_group_within_0.04_Å": "3", "in_words": "One In has 7 Si at 2.53 to 2.61 Å and 6 Co at 2.62 to 2.69 Å, and lies on a site of Co, which in the perfect crystal has 7 neighbours at a mean 2.35 Å.", "nearest_atoms_Å": ["In 0.00 0.00 0.00", "Si -1.46 -1.46 -1.46", "Si 0.05 0.89 -2.40", "Si 0.89 -2.40 0.05", "Si -2.40 0.05 0.89", "Co 2.11 0.89 -1.26", "Co 0.89 -1.26 2.11", "Co -1.26 2.11 0.89", "Si 2.43 0.01 0.95", "Si 0.01 0.95 2.43", "Si 0.95 2.43 0.01", "Co 0.85 -1.32 -2.19", "Co -2.19 0.85 -1.32", "Co -1.32 -2.19 0.85"]}, "Bader_charges_and_volumes_in_PBEsol": "In +0.33 e and 13.4 Å³; the perfect host's Co -0.54 e and 11.1 Å³; the perfect host's Si +0.54 e and 10.0 Å³", "elastic_dipole_eV": {"PBEsol": [20.8, 20.8, 20.8, 1.7, 1.7, 1.7], "r²SCAN": [21.9, 21.9, 21.9, 1.8, 1.8, 1.8], "RPBE": [19.5, 19.5, 19.5, 1.6, 1.6, 1.6]}, "relaxation_volume_Å3": {"PBEsol": 13.8, "r²SCAN": 14.3, "RPBE": 15.0}, "slopes_of_the_formation_energy": {"meV_per_%_of_biaxial_strain": {"(0 0 1)": {"PBEsol": -253, "r²SCAN": -271, "RPBE": -235}}, "meV_per_%_of_strain_under_uniaxial_stress": {"[1 0 0]": {"PBEsol": -91, "r²SCAN": -98, "RPBE": -84}}}, "agreement_of_the_methods": "Each of the defect's volumes and slopes has 3 methods. Of the 3 that aren't close to zero, they agree on every sign, and their range is a median 13% of the largest size.", "series_in_PBEsol": {"hydrostatic_pressure": {"volume_change_%": [-1.5, 0.0, 1.5], "pressure_GPa": [3.76, 0.0, -3.48], "defect": {"change_in_formation_energy_meV": [317, 0, -307], "mean_distance_from_In_to_its_7_nearest_Si_Å": [2.561, 2.576, 2.592]}}, "biaxial_strain_on_(0 0 1)": {"strain_%": [-2.0, -1.0, 0.0, 1.0, 2.0], "stress_GPa": [-9.63, -4.6, 0.0, 4.21, 8.05], "volume_change_per_unit_strain": 1.22, "defect": {"change_in_formation_energy_meV": [526, 258, 0, -248, -485], "mean_distance_from_In_to_its_7_nearest_Si_Å": [2.552, 2.564, 2.576, 2.589, 2.603]}}, "uniaxial_stress_along_[1 0 0]": {"strain_%": [-1.0, 0.0, 1.0], "stress_GPa": [-3.31, 0.0, 3.02], "volume_change_per_unit_strain": 0.44, "defect": {"change_in_formation_energy_meV": [92, 0, -90], "mean_distance_from_In_to_its_7_nearest_Si_Å": [2.572, 2.576, 2.581]}}}, "run_times": ["PBEsol relaxation, in the DFT code (128 atoms): 30 s on 32 vCPUs (Intel Xeon).", "PBEsol relaxation and search for lower states of the perfect supercell, in the DFT code (128 atoms): 75 s on 32 vCPUs (AMD EPYC).", "PBEsol relaxation and search for lower states, in the DFT code (128 atoms): 206 s on 32 vCPUs (AMD EPYC).", "PBEsol relaxations and searches for lower states under strain of the perfect supercell, in the DFT code, 3 runs (128 atoms): 165 to 366 s each on 32 vCPUs (AMD EPYC).", "PBEsol relaxations and searches for lower states under strain, in the DFT code, 3 runs (128 atoms): 343 to 1,132 s each on 32 vCPUs (AMD EPYC).", "r²SCAN relaxation and search for lower states of the perfect supercell, in the DFT code (128 atoms): 139 s on 32 vCPUs (AMD EPYC).", "r²SCAN relaxation and search for lower states, in the DFT code (128 atoms): 611 s on 32 vCPUs (Intel Xeon).", "RPBE relaxation and search for lower states of the perfect supercell, in the DFT code (128 atoms): 73 s on 32 vCPUs (AMD EPYC).", "RPBE relaxation and search for lower states, in the DFT code (128 atoms): 170 s on 32 vCPUs (AMD EPYC)."]}